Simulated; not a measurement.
{"material": "amorphous Ni₇₀Pd₃₀", "nominal_atomic_percent": {"Ni": 70.0, "Pd": 30.0}, "how_its_cells_were_made": "The learned potential PET-MAD-S 1.6 cooled 6 melts of about 100 atoms (starting temperature 1500 to 1700 K) at 13 to 110 K/ps, with its pressure corrected to DFT's, to 45% of their starting temperature, and then to 300 K in a few ps. VASP, in r²SCAN at one k-point, without spin, then relaxed each glass's atoms and volume at 0 K. So fast a quench leaves more disorder than a real glass has, and the composition may really crystallise or unmix.", "cell": "Number 4 of 6. One cell's values scatter about the glass's.", "atoms_in_the_cell": {"Ni": 70, "Pd": 30}, "structure": {"method": "A learned potential's quench, relaxed in r²SCAN by VASP.", "cubic_cell_side_angstrom": 10.637, "positions_angstrom": {"Ni": [[0.48, 6.45, 8.09], [6.59, 7.03, 4.71], [2.39, 4.89, 3.14], [4.77, 4.48, 2.42], [8.44, 8.97, 10.07], [8.24, 7.5, 2.91], [6.84, 9.43, 3.89], [0.1, 6.13, 3.15], [1.46, 10.15, 9.33], [7.02, 7.19, 8.94], [6.77, 5.62, 2.91], [7.49, 9.43, 1.49], [9.88, 10.38, 8.41], [3.94, 9.97, 9.95], [0.26, 4.06, 4.17], [10.16, 10.36, 0.28], [2.73, 1.27, 8.9], [0.56, 8.44, 3.48], [6.55, 4.73, 5.47], [4.24, 1.57, 0.01], [5.46, 6.31, 6.97], [8.58, 3.56, 8.47], [8.28, 3.16, 5.86], [1.79, 1.2, 0.48], [1.14, 0.03, 3.28], [8.54, 10.56, 6.44], [1.62, 2.38, 3.17], [5.55, 6.17, 0.86], [0.19, 1.78, 9.46], [4.97, 3.95, 0.03], [1.66, 2.65, 5.52], [8.5, 0.98, 9.78], [8.94, 5.43, 1.65], [2.78, 0.64, 4.79], [5.33, 2.08, 1.91], [1.62, 3.06, 7.79], [7.4, 1.57, 7.76], [3.14, 3.07, 1.56], [4.87, 6.12, 9.27], [1.01, 8.76, 7.43], [9.74, 1.9, 7.31], [0.84, 6.15, 10.46], [3.55, 1.8, 6.72], [5.04, 8.37, 8.32], [6.37, 3.22, 3.69], [6.3, 0.19, 10.4], [1.78, 7.08, 1.87], [3.18, 9.11, 3.05], [7.22, 5.03, 10.05], [4.0, 6.74, 2.66], [0.11, 8.3, 9.63], [4.04, 3.13, 8.74], [6.91, 3.86, 1.42], [6.64, 2.49, 10.01], [3.21, 0.79, 2.26], [2.08, 3.31, 10.14], [6.81, 8.16, 6.72], [4.09, 4.19, 6.68], [7.13, 9.83, 8.42], [0.08, 4.3, 9.24], [5.17, 1.0, 8.45], [9.22, 6.25, 9.67], [5.92, 8.53, 10.52], [5.88, 7.95, 2.39], [2.12, 9.12, 5.28], [2.32, 7.06, 4.23], [7.64, 7.09, 0.67], [5.07, 10.12, 1.62], [10.56, 9.81, 5.44], [3.87, 8.11, 0.86]], "Pd": [[3.43, 9.92, 7.35], [5.93, 10.4, 6.34], [0.24, 7.05, 5.68], [10.37, 1.63, 1.8], [4.61, 8.5, 4.96], [5.07, 0.53, 3.92], [6.18, 4.06, 8.03], [8.77, 3.35, 3.12], [10.34, 4.33, 6.69], [7.64, 1.09, 4.4], [8.78, 5.57, 4.59], [10.22, 1.58, 4.72], [8.69, 8.35, 5.11], [2.58, 5.21, 8.54], [9.15, 8.13, 7.72], [0.65, 4.23, 1.45], [10.02, 7.82, 1.26], [3.09, 7.22, 6.81], [1.7, 9.43, 1.07], [9.06, 3.3, 0.21], [3.84, 2.96, 4.23], [8.12, 5.76, 7.21], [1.18, 0.65, 6.93], [7.66, 1.28, 1.63], [5.83, 2.37, 6.0], [9.33, 10.05, 3.01], [2.61, 7.81, 9.4], [2.02, 5.04, 5.72], [4.43, 5.66, 4.73], [3.11, 5.48, 0.57]]}}, "density": {"method": "The volume that VASP's r²SCAN gave after the learned potential's quench.", "known_error": "Against 31 measured amorphous metals it was 3% high on average, and its root-mean-square error in a change was 9%.", "g_per_cm3": 10.1}, "resistivity": {"method": "Calculated by the Kubo–Greenwood formula, in r²SCAN without spin, by our plane-wave PAW DFT code, at 500 eV on a shifted 3×3×3 mesh. The formula's delta function is broadened to a half-width of 0.1 eV at 1/e of its height. The conductivity is averaged over the axes. The structure is VASP's relaxed one, with no thermal motion, so the temperature enters only by the Fermi function. Spin–orbit coupling, localisation beyond the cell, and a real sample's impurities, voids and surfaces are left out.", "known_error": "It narrowly missed our bar on 93 measured amorphous metals with under 40% of Mn, Fe and Co. It was about 10% low on average, and the root-mean-square error of the logarithm was 26% (32% among films), against 53% for one constant. By a split made afterwards, the 71 that are based on transition metals give 21% against 28%, with 83% of clearly different pairs in the right order, where our bar is 85%. All ten that measure over 300 µΩ cm came out at 0.4 to 0.7 of that. Only one of the 93 held nitrogen, and none was a boride or phosphide of an early transition metal.", "cautions": ["Some of these results are doubtful; see the notes after them."], "at_300_k_microohm_cm": 59.3, "at_other_broadenings_microohm_cm": {"0.05 eV": 58.4, "0.2 eV": 67.8, "0.4 eV": 90.4}, "notes_on_the_results": {"cautions": ["Among the 16 checked alloys that were calculated at under 100 µΩ cm, one constant did nearly as well as this method (27% against 24%), and so good a conductor can need a larger cell."]}}, "density_of_states": {"method": "Our sums over the same levels, in r²SCAN without spin, by our plane-wave PAW DFT code, each broadened by exp(−x²/s²) with s = 0.15 eV, and counting both spins.", "known_error": "It wasn't checked against measurements. A measured Sommerfeld coefficient is larger than the bare one, by the electrons' coupling to vibrations and spins.", "at_the_fermi_level_per_ev_and_atom": 2.6}, "run_times": ["r²SCAN ground state and Kubo–Greenwood sums in our DFT code (100 atoms): 253 s on 16 vCPUs (AMD EPYC)."]}